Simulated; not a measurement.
{"formula": "Sc2Hf5Zr4", "space_group": "C2/m", "property": "electric field gradients and quadrupole couplings", "method": {"name": "r²SCAN", "program": "dft", "known_error": "In our tests on 74 crystals, 83 quadrupole couplings of various elements lay typically 10% from the measured ones, and within 25% four times in five, though small ones can be far off."}, "notes": ["The gradients are for atoms at rest. Vzz is the tensor's principal value of largest size. A coupling is the size of eQVzz/h, for the isotope's tabulated quadrupole moment Q (Stone, IAEA, INDC(NDS)-0833, 2021). A site's number counts its element's sites in the structure's order.", "Spin–orbit coupling is left out, which can move the gradients at and beside Hf. In our tests it moved some heavy elements' by next to nothing, and Bi's in Bi₂Se₃ by over half."], "caution": "Some of these results are doubtful; see the notes after them.", "values": {"sites": {"Sc": {"Vzz_1e21_V_per_m2": 0.61, "asymmetry": 0.52, "Vzz_axis": "along its bonds to Hf and Sc", "isotope": "45Sc", "quadrupole_coupling_size_MHz": 3.23, "highest_NQR_line_MHz": 0.672}, "Hf1": {"Vzz_1e21_V_per_m2": 7.36, "asymmetry": 0.26, "isotope": "177Hf", "quadrupole_coupling_size_MHz": 600, "highest_NQR_line_MHz": 128}, "Hf2": {"Vzz_1e21_V_per_m2": 3.52, "asymmetry": 0.9, "isotope": "177Hf", "quadrupole_coupling_size_MHz": 287, "highest_NQR_line_MHz": 56.0}, "Hf3": {"Vzz_1e21_V_per_m2": 5.7, "asymmetry": 0.72, "isotope": "177Hf", "quadrupole_coupling_size_MHz": 464, "highest_NQR_line_MHz": 94.1}, "Zr1": {"Vzz_1e21_V_per_m2": -3.76, "asymmetry": 0.66, "isotope": "91Zr", "quadrupole_coupling_size_MHz": 16.0, "highest_NQR_line_MHz": 4.47}, "Zr2": {"Vzz_1e21_V_per_m2": -1.69, "asymmetry": 0.37, "isotope": "91Zr", "quadrupole_coupling_size_MHz": 7.17, "highest_NQR_line_MHz": 2.1}}}, "structure": {"cell": {"a": 16.311, "b": 4.505, "c": 7.154, "beta": 105.49}, "sites": [["Sc", "4i", 0.0926, 0, 0.4518], ["Hf", "2a", 0, 0, 0], ["Hf", "4i", 0.2697, 0, 0.3646], ["Hf", "4i", 0.3635, 0, 0.8153], ["Zr", "4i", 0.1817, 0, 0.9132], ["Zr", "4i", 0.4531, 0, 0.2608]], "relaxed_in": "r²SCAN", "starting_structure": "a calculated one from the Alexandria database"}, "ground_state": {"method": "r²SCAN", "program": "dft", "energy_above_hull_meV_per_atom": 102, "magnetic_order": "none"}, "notes_on_the_results": {"notes": ["At Hf1, Hf2, Hf3, Zr1 and Zr2, a coarser mesh of k-points may change the gradient by up to a quarter, or by 0.04 × 10²¹ V/m² where it is small.", "Where the asymmetry is near 1, Vzz's sign and axis say little."]}, "run_times": {"this_property": ["r²SCAN single point with electric field gradients, 2 runs (11 atoms): 26 s (392 k-points) and 45 s (800 k-points) on 16 vCPUs (Intel Xeon)."]}}